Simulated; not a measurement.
{"formula": "AuSn3As", "space_group": "C2/m", "property": "band gap", "method": {"name": "HSE06, without phonons or spin–orbit coupling, but for the values that name the coupling", "program": "dft", "known_error": "In our tests HSE06 closed several narrow gaps, of up to 0.3 eV, and an optical one of 0.75 eV. A zero can also be false where the real crystal has a lower symmetry."}, "values": {"band_gap_eV": 0.0, "band_gap_with_spin_orbit_eV": 0.0}, "structure": {"cell": {"a": 17.735, "b": 4.035, "c": 8.647, "beta": 116.48}, "sites": [["Au", "4i", 0.135, 0, 0.3323], ["Sn", "4i", 0.0205, 0, 0.6801], ["Sn", "4i", 0.3034, 0, 0.4195], ["Sn", "4i", 0.4088, 0, 0.9005], ["As", "4i", 0.3702, 0, 0.1772]], "relaxed_in": "r²SCAN+rVV10", "starting_structure": "a calculated one from the Alexandria database"}, "ground_state": {"method": "r²SCAN+rVV10", "program": "dft", "energy_above_hull_meV_per_atom": 66, "band_gap_eV": 0.0, "band_gap_with_spin_orbit_eV": 0.0, "magnetic_order": "none"}, "notes_on_the_results": {"notes": ["When HSE06 is made self-consistent with spin–orbit coupling, there is still no gap."]}, "run_times": {"this_property": ["HSE06 single point with band energies (10 atoms, 80 k-points, bands at 7 k-points): 38 s on 16 vCPUs (AMD EPYC).", "r²SCAN+SOC single point with band energies (10 atoms, 108 k-points, with a search for the band edges over many further k-points): 51 s on 16 vCPUs (AMD EPYC).", "HSE06+SOC single point with band energies (10 atoms, 80 k-points, bands at 4 k-points): 4.2 min on 32 vCPUs (AMD EPYC).", "r²SCAN single point (10 atoms, 36 k-points): 7 s on 4 vCPUs (AMD EPYC).", "r²SCAN single point (10 atoms, 384 k-points): 14 s on 16 vCPUs (AMD EPYC).", "r²SCAN single point with band energies (10 atoms, 200 k-points, bands at 239 k-points): 15 s on 16 vCPUs (AMD EPYC).", "Together these used 2.7 vCPU-hours."]}}